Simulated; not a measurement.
{"material": "amorphous Sb₁₉Si₁₈Te₆₃", "nominal_atomic_percent": {"Sb": 19.0, "Si": 18.0, "Te": 63.0}, "how_its_cells_were_made": "A learned potential (a NEP) cooled 6 melts of about 100 atoms (starting temperature 1200 K) at 0.7 K/ps, under 0.3 GPa, and another, PET-MAD, annealed them. VASP, in r²SCAN+rVV10 without spin, then relaxed each glass's atoms and volume at 0 K. The melts were cooled under a load, which was chosen to bring six trial glasses near their measured densities. So fast a quench leaves more disorder than a real glass has, and the composition may really crystallise or unmix.", "cells": 6, "density": {"method": "The volume that VASP's r²SCAN+rVV10 gave after the learned potential's quench.", "known_error": "It was about 4% under the measured density in 32 chalcogenide glasses and films.", "g_per_cm3": 5.11}, "thermal_conductivity": {"method": "Calculated by the harmonic theory of Allen and Feldman, in r²SCAN+rVV10 without spin, by our plane-wave PAW DFT code. That relaxed each cell's atoms again at its volume, to 0.003 eV/Å, and found its force constants by perturbation theory, at 300 eV and Γ. They were interpolated to 4×4×4 wavevectors, with the long-ranged forces of the Born charges. Those forces are left out in cells 3, 5 and 6, where the filled and empty levels at that k-point, which may be a defect's, lie within 0.5 eV, and the levels there are smeared by 0.05 eV. A mode's diffusivity sums its couplings to the others by the heat flux, and we gave that sum's delta function a Gaussian's standard deviation of 0.29 to 0.31 meV, which is four spacings of the lower half of the modes. The modes have Bose–Einstein statistics, and the structure is frozen at every temperature. Anharmonicity, the long free paths of sound waves, any electrons' heat and a film's interfaces are left out.", "known_error": "It usually reads low, and it failed its check on changes. For about 35 chalcogenide glasses and films at room temperature, it gave a median of about 0.75 of the measured value, and 0.6 to 1.15 for eight in ten. Most bulk selenides read about 0.7, as did Ge₂Sb₂Te₅, the best-measured film, while one laboratory's films and two Te-rich glasses mostly read high. It followed the changes among bulk Ge–Ga–Se glasses, but among like tellurides it did worse than assuming none. Other temperatures are unchecked, and many such glasses soften or crystallise below 600 K.", "numerical_tests": "In tests on about ten chalcogenide cells, another k-point moved the value at 300 K by up to 4%, and the recommended 500 eV by about 1% at most. Leaving out the Born charges' forces lowered it by 2 to 6%. VASP's force constants, with our own sum, gave 7% more in one cell. Twice the atoms moved GeSe₂'s by −1 ± 3%.", "at_300_k_w_per_m_k": 0.124, "its_standard_error_over_the_cells": 0.004, "by_cell_at_300_k_w_per_m_k": {"1": 0.112, "2": 0.119, "3": 0.138, "4": 0.122, "5": 0.128, "6": 0.127}, "thermal_diffusivity_at_300_k_mm2_per_s": 0.112, "by_temperature_w_per_m_k": {"100 K": 0.117, "150 K": 0.121, "200 K": 0.123, "250 K": 0.124, "300 K": 0.124, "400 K": 0.125, "500 K": 0.125, "600 K": 0.125}}, "minimum_thermal_conductivity": {"method": "Cahill and Pohl's formula, for comparison, with the speeds of sound from Voigt's averages of VASP's r²SCAN+rVV10 elastic constants. For those a learned potential proposed how the ions follow a strain.", "known_error": "It reads high. For about 35 chalcogenides, the value at 300 K was a median 1.3 times the measured one, and 1.1 to 2.1 for eight in ten. Such cells' Young's moduli average about 14% under the measured ones, so the speeds are probably a little low.", "longitudinal_and_transverse_speeds_km_per_s": [2.26, 1.23], "at_300_k_w_per_m_k": 0.24, "at_high_temperature_w_per_m_k": 0.24}, "thermodynamics": {"method": "Our harmonic sums over the same r²SCAN+rVV10 modes of our DFT code, at constant volume.", "known_error": "They weren't checked against measurements. They leave out anharmonicity, expansion, the glass transition and the configurational entropy.", "heat_capacity_j_per_g_k": {"100 K": 0.171, "150 K": 0.194, "200 K": 0.207, "250 K": 0.214, "300 K": 0.218, "400 K": 0.223, "500 K": 0.225, "600 K": 0.227}, "vibrational_entropy_at_300_k_j_per_k_and_mole_of_atoms": 45.4, "zero_point_energy_mev_per_atom": 24.4}, "vibrations": {"method": "Our sums over the same harmonic r²SCAN+rVV10 modes and Allen–Feldman diffusivities of our DFT code, with the cells pooled. A participation ratio is 1 where all atoms share a mode's energy equally.", "known_error": "They weren't checked against measurements. In four cells of various glasses, VASP's wavenumbers agreed within about 5 cm⁻¹ (root mean square). So small a cell describes the lowest band poorly, and overstates a localised mode's participation ratio.", "columns": ["per cent of the modes", "their mean diffusivity in mm²/s", "per cent of the conductivity at 300 K", "their mean participation ratio at Γ", "per cent of the infrared intensity at Γ, by the Born charges of cells 1, 2 and 4"], "by_wavenumber_per_cm": {"0 to 50": [22.2, 0.269, 56.2, 0.42, 5.2], "50 to 100": [32.2, 0.116, 35.0, 0.37, 13.2], "100 to 150": [17.5, 0.038, 6.0, 0.17, 22.2], "150 to 200": [10.4, 0.015, 1.4, 0.09, 8.1], "200 to 250": [1.3, 0.001, 0.0, 0.04, 2.1], "250 to 300": [1.2, 0.004, 0.0, 0.03, 5.8], "300 to 350": [7.5, 0.014, 0.8, 0.05, 26.5], "350 to 400": [6.0, 0.012, 0.5, 0.05, 16.3], "400 to 450": [0.8, 0.001, 0.0, 0.03, 0.1], "450 to 500": [1.0, 0.0, 0.0, 0.02, 0.5]}}, "dielectric_response": {"method": "Perturbation theory in r²SCAN+rVV10 by our DFT code, on one shifted k-point, with the ions' part from the harmonic modes at Γ. One soft mode can dominate that part in a cell, so these are medians over cells 1, 2 and 4.", "known_error": "These weren't checked against measurements, and defect levels in a quenched cell's gap can inflate them. In 99 chalcogenide cells the electronic constant was a median 6% above that of a method in VASP, and the static one 9%. In cells 1, 2 and 4, the program warned that the k-points may be too few for this response.", "electronic_dielectric_constant": 12.1, "static_dielectric_constant": 22.8, "mean_born_charges_e": {"Sb": 2.63, "Si": 1.8, "Te": -1.34}}, "run_times": ["r²SCAN+rVV10 relaxation, perturbation theory with a field and Allen–Feldman sums in our DFT code, 3 runs (98 to 102 atoms): 2,244 to 4,359 s each on 16 vCPUs (AMD EPYC, Intel Xeon).", "r²SCAN+rVV10 relaxation, perturbation theory and Allen–Feldman sums in our DFT code, 3 runs (98 to 102 atoms): 891 to 2,860 s each on 16 vCPUs (AMD EPYC)."]}